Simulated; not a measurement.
{"material": "Ruddlesden–Popper Sr₂TiO₄ with 4 Pb for Sr in 4 formula units, in the lowest arrangement found, stress-free", "wanted": "its permittivity, soft modes and gap, as a capacitor's dielectric", "series": ["Ruddlesden–Popper Sr₂TiO₄ with 4 M for Sr in 4 formula units, in the lowest arrangement found, stress-free: M changes", "Ruddlesden–Popper Sr₂TiO₄ with n times 1 Pb for Sr, in the lowest arrangement found, stress-free: the share changes"], "method": "Plane-wave PAW DFT in VASP 6.6.1 (a patched build, r10), at 0 K and without spin, in a neutral periodic cell, Sr₄Pb₄Ti₄O₁₆. It has a cutoff of 600 eV, mostly the GW potentials, a correction for Pulay stress, and 8 k-points, moved a quarter of a step off Γ. The learned potential PET-MAD relaxed all 10 distinct arrangements of the added and missing atoms. It then searched for distortions from 214 shaken starts, and PBEsol relaxed its lowest 6 minima and went on from the lowest. The arrangements had two searches, of which the second and longer favoured symmetric ones, and replaced the first only if PBEsol put it 3 meV per formula unit lower. As the cell repeats, its added Pb atoms form endless sheets of sites under 4 Å apart. Each functional relaxed the atoms and the lattice itself, and went on downhill wherever a vibration at Γ was unstable, alone or with a strain, whose stiffness was taken from the learned potential. So only distortions with this cell's period were tried. PBEsol then relaxed the cell again from forms in which some or all of its oppositely polarised chains of octahedra were made parallel. None ended in another form of this phase that was clearly lower. Force constants are by central differences: along all 81 directions in PBEsol, and along the soft and polar ones (16 in r²SCAN+rVV10 and 16 in the LDA) in the others, with PBEsol's between the rest. Optical permittivities and Born charges are by perturbation theory, which VASP doesn't have for meta-GGAs. So each permittivity that is labelled r²SCAN+rVV10 has that functional's structure and forces, but PBEsol's optical part and Born charges on that structure. For fields of 1 MV/cm, the atoms are relaxed at fixed strain under the field's forces on their zero-field Born charges, with the symmetry that the field leaves. Gaps are on a finer mesh through Γ. A hybrid's is for the r²SCAN+rVV10 structure, as PBEsol's gap there plus the hybrid's change from it on a coarse mesh. The dielectric-dependent hybrid is PBE0 with its share of exact exchange set to 1 over PBEsol's mean optical permittivity there.", "definitions": "Permittivities are relative and at fixed strain, for one domain with classical ions at 0 K, and have no part from moving walls, hopping defects or carriers. a, b and c are the conventional axes of the ideal Ruddlesden–Popper structure, as this cell deforms them. Where it shears them, values along a, b and c are along the three perpendicular directions that lie nearest to them. A mean is a third of the trace. A numerical range is for every force constant being 0.1 eV/Å² stiffer or softer, and a permittivity is given as over a value where a direction that carries a dipole is too flat to resolve. The permittivity between two fields is the change in electric displacement over the change in field, each applied to the relaxed cell. An axis's soft mode is the lowest transverse vibration that gives at least a tenth of the ions' permittivity along it, or else the one that gives most. Where several give about a tenth, a slight change in the forces can change which that is. A negative frequency is an imaginary one. A polar distortion is one that allows a polarisation which the ions on their ideal sites wouldn't, and may be only a dopant's off-centring. Shifts are from the nearest ideal sites, less the anions' mean shift. Their polarisation has no part from the electrons, and includes that of the atoms that move around a dopant or vacancy, which isn't ferroelectricity. Space groups hold within 0.012 Å, and coordinations are Hoppe's effective ones. A cell's framework is the bonds of the cations on Ti's sites, up to 1.3 times each one's mean length. The cell counts as its phase while it keeps most of the ideal framework's bonds, gains few others, and keeps roughly its shape, so it may be tilted, distorted, or rebuilt around a dopant.", "known_errors": ["Against measurements, where the first method is judged by marks that were set beforehand. In these checks alone, a cell with any polar distortion counts as having a 1/ε of 0, since none of the measured crystals is ferroelectric.", "1/ε of titanates and KTaO₃ at room temperature, in r²SCAN+rVV10, PBEsol and the LDA: 5 values are off by a mean 46%, 61% and 32%, or with signs −43%, −61% and −12% (mark 20%). That misses. Scored again afterwards, with each polar cell's own permittivity: 5 values are off by a mean 36%, 42% and 32%, or with signs −33%, −41% and −12%.", "1/ε of rutile, titanates and BaZrO₃ under 50 K, in r²SCAN+rVV10, PBEsol and the LDA: 6 values are off by a mean 32%, 49% and 31%, or with signs −27%, −49% and −2.7% (mark 20%). That misses.", "1/ε between undoped oxides or their axes, in r²SCAN+rVV10, PBEsol and the LDA: 20 changes are off by 23%, 24% and 26% of their mean size (mark 50%); the sign is right in 20, 20 and 20 of 20 (mark 80%). That passes. Scored again afterwards, with each polar cell's own permittivity: 20 changes are off by 24%, 26% and 26% of their mean size; the sign is right in 20, 19 and 20 of 20.", "1/ε with doping or alloying, in rutile, perovskites and MgO, where Al in rutile has only a sign, in r²SCAN+rVV10, PBEsol and the LDA: 7 changes are off by 132%, 122% and 136% of their mean size (mark 50%); the sign is right in 8, 5 and 7 of 10 (mark 80%). That misses. Scored again afterwards, with each polar cell's own permittivity: 7 changes are off by 62%, 72% and 63% of their mean size; the sign is right in 8, 6 and 7 of 10.", "Whether a crystal, alloy or strained film is ferroelectric when cold, in r²SCAN+rVV10, PBEsol and the LDA: it's right in 17, 15 and 17 of 19 (mark 80%). That passes.", "SrTiO₃'s permittivity between ±1 MV/cm at room temperature, from a fit that is probably extrapolated, and which of two directions in rutile a field lowers more, in r²SCAN+rVV10, PBEsol and the LDA: 1 value is off by 39%, 54% and 17%, or with signs 39%, 54% and 17% (mark 30%); the sign is right in 1, 1 and 1 of 1 (mark 100%). That misses.", "Undoped oxides' soft modes at room temperature, in r²SCAN+rVV10, PBEsol and the LDA: 11 values are off by a mean 17%, 27% and 15%, or with signs −14%, −27% and −9% (mark 15%). That misses.", "Undoped oxides' lattice constants at room temperature, in r²SCAN+rVV10, PBEsol and the LDA: 12 values are off by a mean 0.2%, 0.3% and 1.2%, or with signs −0.2%, −0.3% and −1.2% (mark 0.5%). That passes.", "Undoped oxides' optical permittivity, which for the first method is PBEsol's on its structure, in r²SCAN+rVV10, PBEsol and the LDA: 7 values are off by a mean 15%, 16% and 15%, or with signs 15%, 16% and 15% (mark 10%). That misses.", "Undoped oxides' gaps, mostly optical ones, in HSE06, the dielectric-dependent hybrid, r²SCAN+rVV10, PBEsol and the LDA: 18 values are off by a mean 8%, 6%, 29%, 42% and 40%, or with signs −2.6%, 3.0%, −29%, −42% and −40% (mark 10%); 11 changes are off by 38%, 20%, 38%, 48% and 43% of their mean size (mark 50%); the sign is right in 10, 11, 10, 9 and 10 of 11 (mark 80%). That passes.", "A ferroelectric cell's permittivity is that of one frozen domain. So a dopant or strain that makes it more polar can lower it here, and yet raise it at room temperature, by bringing the Curie point nearer. No such permittivity has a check against measurements.", "A finer k-mesh moved a soft mode's force constant by up to 0.1 eV/Å² in rutile, anatase and SrTiO₃, which is about 3% of a permittivity of 100, and 30% of one of 1,000. Equivalent axes can differ by as much. Four cases were repeated whole on finer meshes, which moved their gaps by under 1%.", "In the first 63 repeats in Quantum ESPRESSO, with other potentials, PBEsol's 1/ε differed by a median 3%. Soft crystals differed more: KTaO₃'s permittivity was about 330 here and 2,500 there, and BaO's 109 and 75.", "A doped cell is one arrangement, and not an average over them. So the arrangement, and the cell's shape, can decide the sign of a change, and of a trend with the share.", "The learned potential slightly favours polar forms. Of the first 135 cells that were searched again from another seed, two ended lower, by 1 and 4 meV per formula unit. "], "static_permittivity_along_a_b_c": {"r²SCAN+rVV10": [23.3, 55.2, 25.5], "PBEsol": [25.0, 60.6, 26.7], "LDA": [26.2, 57.0, 25.5]}, "mean_static_permittivity": {"r²SCAN+rVV10": 34.7, "PBEsol": 37.4, "LDA": 36.2}, "optical_permittivity_along_a_b_c": {"PBEsol on the r²SCAN+rVV10 structure": [5.92, 6.45, 5.77], "PBEsol": [5.92, 6.45, 5.78], "LDA": [6.08, 6.56, 5.86]}, "along b (the most polarisable axis in PBEsol)": {"static_permittivity's_numerical_range": {"r²SCAN+rVV10": [53.8, 56.7], "PBEsol": [58.8, 62.5], "LDA": [55.5, 58.6]}, "permittivity_between_fields_of_±1_MV_per_cm": {"r²SCAN+rVV10": 54.7, "PBEsol": 59.7, "LDA": 56.3}, "polarisation_gained_in_each_field_uC_per_cm2": {"r²SCAN+rVV10": [4.75, 4.75], "PBEsol": [5.2, 5.2], "LDA": [4.9, 4.9]}, "energy_stored_in_each_field_J_per_cm3": {"r²SCAN+rVV10": [2.35, 2.35], "PBEsol": [2.57, 2.57], "LDA": [2.43, 2.43]}}, "soft_mode_along_a_b_c_per_cm": {"r²SCAN+rVV10": [120, 154, 191], "PBEsol": [116, 144, 184], "LDA": [121, 151, 195]}, "its_share_of_the_ions'_permittivity": {"r²SCAN+rVV10": [0.12, 0.49, 0.44], "PBEsol": [0.15, 0.54, 0.44], "LDA": [0.11, 0.53, 0.43]}, "the_cell's_lowest_and_highest_optical_vibration_per_cm": {"PBEsol": [58, 791]}, "gap_eV": {"r²SCAN+rVV10": 2.54, "PBEsol": 2.16, "LDA": 1.97, "HSE06": 3.51, "dielectric-dependent hybrid": 3.54}, "dielectric-dependent_hybrid's_share_of_exact_exchange": 0.165, "space_group": {"r²SCAN+rVV10": "P2_1/m", "PBEsol": "P2_1/m", "LDA": "P2_1/m"}, "a_b_c_A": {"r²SCAN+rVV10": [4.001, 3.892, 12.55], "PBEsol": [4.0, 3.888, 12.517], "LDA": [3.936, 3.855, 12.4]}, "angles_deg": {"r²SCAN+rVV10": [90.0, 84.9, 90.0], "PBEsol": [90.0, 85.1, 90.0], "LDA": [90.0, 85.1, 90.0]}, "volume_per_formula_unit_A3": {"r²SCAN+rVV10": 97.33, "PBEsol": 96.96, "LDA": 93.72}, "mean_polar_shift_of_Ti_along_a_b_c_A": {"r²SCAN+rVV10": [0.0, 0.0, 0.0], "PBEsol": [0.0, 0.0, 0.0], "LDA": [0.0, 0.0, 0.0]}, "mean_angle_at_the_anions_that_join_octahedra_deg": {"r²SCAN+rVV10": 173.1, "PBEsol": 173.2, "LDA": 173.9}, "what_explains_them_in_r²SCAN+rVV10": {"by_element": {"Pb": {"mean_bond_A": 2.46, "shortest_bond_A": 2.366, "coordination": 4.8, "largest_shift_A": 0.2, "mean_PBEsol_born_charge_along_a_b_c_e": [2.86, 3.79, 2.81]}, "Sr": {"mean_bond_A": 2.646, "shortest_bond_A": 2.465, "coordination": 8.3, "largest_shift_A": 0.08, "mean_PBEsol_born_charge_along_a_b_c_e": [2.39, 2.39, 3.34]}, "Ti": {"mean_bond_A": 1.94, "shortest_bond_A": 1.815, "coordination": 5.4, "largest_shift_A": 0.18, "mean_PBEsol_born_charge_along_a_b_c_e": [5.71, 6.44, 5.19]}, "O": {"largest_shift_A": 0.65, "mean_PBEsol_born_charge_along_a_b_c_e": [-2.74, -3.15, -2.83]}}, "framework's_bonds": {"ideal": 24, "lost": 0, "new": 0}, "valence_edge": {"over_the_mean_potential_at_the_oxygen_cores_eV": 122.66, "elements'_shares": {"O": 0.76, "Pb": 0.22}}, "conduction_edge": {"over_the_mean_potential_at_the_oxygen_cores_eV": 125.2, "elements'_shares": {"Ti": 0.86, "O": 0.11}}}, "changes": {"from": "Ruddlesden–Popper Sr₂TiO₄, stress-free", "1000 over the mean static permittivity": {"r²SCAN+rVV10": 10.0, "PBEsol": 11.3, "LDA": 8.1, "methods_agree_on_the_sign": "yes"}, "the permittivity between fields of ±1 MV/cm along the most polarisable axis": {"r²SCAN+rVV10": -12.7, "PBEsol": -22.4, "LDA": -9.5, "methods_agree_on_the_sign": "yes"}, "the gap, in eV": {"r²SCAN+rVV10": 0.11, "PBEsol": 0.16, "LDA": -0.02, "HSE06": -0.04, "dielectric-dependent hybrid": -0.28, "methods_agree_on_the_sign": "no"}}, "r²SCAN+rVV10_structure": {"cell_A": [[3.997, 3.892, 0.176], [3.997, -3.892, 0.176], [-0.565, 0.0, -12.537]], "fractional_positions": {"Pb": "0.0003 0.5003 0.1587; 0.5003 0.0003 0.1587; 0.9997 0.9997 0.3413; 0.4997 0.4997 0.3413", "Sr": "0.0100 0.5100 0.8565; 0.5100 0.0100 0.8565; 0.9900 0.9900 0.6435; 0.4900 0.4900 0.6435", "Ti": "0.9792 0.4792 0.5053; 0.4792 0.9792 0.5053; 0.0208 0.0208 0.9947; 0.5208 0.5208 0.9947", "O": "0.9802 0.4802 0.6593; 0.9183 0.4183 0.3454; 0.2029 0.2029 0.5014; 0.0817 0.0817 0.1546; 0.0198 0.0198 0.8407; 0.4802 0.9802 0.6593; 0.4183 0.9183 0.3454; 0.2937 0.2937 0.9929; 0.2063 0.7063 0.5071; 0.2971 0.7971 0.9986; 0.7063 0.2063 0.5071; 0.7029 0.7029 0.5014; 0.5817 0.5817 0.1546; 0.5198 0.5198 0.8407; 0.7937 0.7937 0.9929; 0.7971 0.2971 0.9986"}}, "run_times": ["a search with the learned potential PET-MAD (28 atoms): 107 s on 16 vCPUs (AMD EPYC).", "a search with the learned potential PET-MAD (28 atoms): 353 s on 32 vCPUs (AMD EPYC).", "PBEsol relaxation in VASP, 10 runs (28 atoms): 220 to 1,210 s each on 16 vCPUs (AMD EPYC, Intel Xeon).", "PBEsol forces on displaced atoms in VASP, 2 runs (28 atoms): 1,399 to 1,723 s each on 16 vCPUs (AMD EPYC).", "r²SCAN+rVV10 relaxation in VASP (28 atoms): 1,224 s on 16 vCPUs (AMD EPYC).", "PBEsol permittivity and Born charges by perturbation theory in VASP, 2 runs (28 atoms): 1,694 to 2,155 s each on 16 vCPUs (AMD EPYC, Intel Xeon).", "r²SCAN+rVV10 forces on displaced atoms in VASP, 3 runs (28 atoms): 605 to 1,349 s each on 16 vCPUs (AMD EPYC, Intel Xeon).", "r²SCAN+rVV10 relaxation under constant forces in VASP (28 atoms): 1,238 s on 16 vCPUs (AMD EPYC).", "PBEsol relaxation under constant forces in VASP (28 atoms): 259 s on 16 vCPUs (AMD EPYC).", "LDA relaxation in VASP (28 atoms): 581 s on 16 vCPUs (AMD EPYC).", "LDA forces on displaced atoms in VASP (28 atoms): 983 s on 16 vCPUs (Intel Xeon).", "LDA permittivity and Born charges by perturbation theory in VASP (28 atoms): 1,797 s on 16 vCPUs (AMD EPYC).", "LDA relaxation under constant forces in VASP (28 atoms): 323 s on 16 vCPUs (AMD EPYC).", "r²SCAN+rVV10 levels on a fine mesh in VASP (28 atoms): 506 s on 16 vCPUs (AMD EPYC).", "PBEsol levels on a fine mesh in VASP, 2 runs (28 atoms): 234 to 353 s each on 16 vCPUs (AMD EPYC).", "LDA levels on a fine mesh in VASP (28 atoms): 291 s on 16 vCPUs (AMD EPYC).", "HSE06 single point in VASP (28 atoms): 1,290 s on 32 vCPUs (AMD EPYC).", "dielectric-dependent hybrid single point in VASP (28 atoms): 1,534 s on 32 vCPUs (AMD EPYC)."]}